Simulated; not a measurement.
{"formula": "SrCaTi2O6", "space_group": "Pmc2_1", "property": "Raman spectrum", "method": {"name": "harmonic modes at Γ, from force constants, Born charges and Raman tensors by perturbation theory in r²SCAN, with Placzek's formula for a powder's areas at 532 nm and 300 K, off resonance", "program": "The DFT code, with our own scripts for the modes, their symmetries and their areas", "known_error": "In our tests on 40 insulators, half of 110 measured Raman lines were met within 1.4%, and nine in ten within 7%; the line of largest area was the one that is measured strongest in 8 of 10 crystals (whose spectra we took from memory), and no efficiency was set against a measured one."}, "notes": ["Strongest means of largest area. Widths aren't calculated, and a narrow line may stand taller.", "Only a few kinds of bond are examined in naming a mode's motion, so it may also stretch others.", "Polar modes are given at their transverse frequencies, with only the Raman area that is scattered within about 15 cm⁻¹ of those. Their longitudinal and oblique waves scatter at other frequencies, and are left out of the lines, the total and the shares.", "Stability away from Γ wasn't calculated.", "The remaining notes are on the crystal's structure and ground state.", "The gap in r²SCAN is typically 20 to 30% too narrow, by our tests."], "caution": "Some of these results are doubtful; see the notes after them.", "values": {"lines_allowed_by_symmetry": 57, "strongest_line_cm-1": 63, "strongest_line_percent_of_area": 15, "strongest_line_efficiency_1e-9_per_cm_per_sr": 1300, "total_efficiency_1e-9_per_cm_per_sr": 8800, "lines": [{"frequency_cm-1": 63, "symmetry": "B1", "area_percent_of_strongest": 100, "kinetic_energy_and_motion": "O 75%, Ti 19%; stretches Ti–O"}, {"frequency_cm-1": 100, "symmetry": "B2", "area_percent_of_strongest": 55, "kinetic_energy_and_motion": "O 89%"}, {"frequency_cm-1": 103, "symmetry": "A1", "area_percent_of_strongest": 31, "kinetic_energy_and_motion": "O 64%, Sr 21%"}, {"frequency_cm-1": 112, "symmetry": "A2", "area_percent_of_strongest": "<1", "kinetic_energy_and_motion": "Ti 42%, Sr 37%"}, {"frequency_cm-1": 117, "symmetry": "A1", "area_percent_of_strongest": 30, "kinetic_energy_and_motion": "Sr 69%, O 23%"}, {"frequency_cm-1": 118, "symmetry": "B2", "area_percent_of_strongest": 13, "kinetic_energy_and_motion": "Sr 74%"}, {"frequency_cm-1": 120, "symmetry": "B1", "area_percent_of_strongest": 15, "kinetic_energy_and_motion": "O 50%, Ti 40%"}, {"frequency_cm-1": 121, "symmetry": "A2", "area_percent_of_strongest": "<1", "kinetic_energy_and_motion": "Ti 60%, Sr 30%"}, {"frequency_cm-1": 140, "symmetry": "A1", "area_percent_of_strongest": 4, "kinetic_energy_and_motion": "Ca 42%, O 27%, Sr 23%"}, {"frequency_cm-1": 144, "symmetry": "B2", "area_percent_of_strongest": 21, "kinetic_energy_and_motion": "Ca 49%, Sr 36%"}, {"frequency_cm-1": 153, "symmetry": "A2", "area_percent_of_strongest": "<1", "kinetic_energy_and_motion": "Ti 86%"}, {"frequency_cm-1": 165, "symmetry": "B1", "area_percent_of_strongest": 18, "kinetic_energy_and_motion": "Ti 64%, O 30%"}, {"frequency_cm-1": 174, "symmetry": "A2", "area_percent_of_strongest": "<1", "kinetic_energy_and_motion": "Ca 61%, Sr 27%"}, {"frequency_cm-1": 178, "symmetry": "B2", "area_percent_of_strongest": 24, "kinetic_energy_and_motion": "Ca 43%, Sr 35%, O 19%"}, {"frequency_cm-1": 179, "symmetry": "A1", "area_percent_of_strongest": 38, "kinetic_energy_and_motion": "O 47%, Ca 35%, Sr 16%"}, {"frequency_cm-1": 180, "symmetry": "B1", "area_percent_of_strongest": 12, "kinetic_energy_and_motion": "O 46%, Sr 36%, Ti 17%"}, {"frequency_cm-1": 190, "symmetry": "A1", "area_percent_of_strongest": 9, "kinetic_energy_and_motion": "Ca 56%, Sr 28%"}, {"frequency_cm-1": 192, "symmetry": "B2", "area_percent_of_strongest": 16, "kinetic_energy_and_motion": "O 52%, Ca 37%"}, {"frequency_cm-1": 202, "symmetry": "B2", "area_percent_of_strongest": 29, "kinetic_energy_and_motion": "Ti 52%, Ca 35%"}, {"frequency_cm-1": 208, "symmetry": "A1", "area_percent_of_strongest": 95, "kinetic_energy_and_motion": "O 40%, Ti 35%, Ca 25%"}, {"frequency_cm-1": 210, "symmetry": "A2", "area_percent_of_strongest": "<1", "kinetic_energy_and_motion": "O 82%"}, {"frequency_cm-1": 214, "symmetry": "B1", "area_percent_of_strongest": 2, "kinetic_energy_and_motion": "Ca 80%"}, {"frequency_cm-1": 233, "symmetry": "A1", "area_percent_of_strongest": 75, "kinetic_energy_and_motion": "O 57%, Ti 32%"}, {"frequency_cm-1": 245, "symmetry": "B1", "area_percent_of_strongest": "<1", "kinetic_energy_and_motion": "O 67%, Ti 21%"}, {"frequency_cm-1": 263, "symmetry": "A1", "area_percent_of_strongest": 2, "kinetic_energy_and_motion": "O 87%"}, {"frequency_cm-1": 266, "symmetry": "B2", "area_percent_of_strongest": "<1", "kinetic_energy_and_motion": "O 81%"}, {"frequency_cm-1": 268, "symmetry": "A2", "area_percent_of_strongest": 2, "kinetic_energy_and_motion": "O 97%"}, {"frequency_cm-1": 298, "symmetry": "B2", "area_percent_of_strongest": "<1", "kinetic_energy_and_motion": "O 95%"}, {"frequency_cm-1": 301, "symmetry": "A1", "area_percent_of_strongest": 3, "kinetic_energy_and_motion": "O 68%, Ti 29%"}, {"frequency_cm-1": 314, "symmetry": "A1", "area_percent_of_strongest": 2, "kinetic_energy_and_motion": "O 69%, Ti 24%"}, {"frequency_cm-1": 328, "symmetry": "A1", "area_percent_of_strongest": 1, "kinetic_energy_and_motion": "O 100%"}, {"frequency_cm-1": 332, "symmetry": "B2", "area_percent_of_strongest": "<1", "kinetic_energy_and_motion": "O 94%"}, {"frequency_cm-1": 342, "symmetry": "B1", "area_percent_of_strongest": "<1", "kinetic_energy_and_motion": "O 92%"}, {"frequency_cm-1": 349, "symmetry": "A2", "area_percent_of_strongest": "<1", "kinetic_energy_and_motion": "O 98%"}, {"frequency_cm-1": 358, "symmetry": "B2", "area_percent_of_strongest": "<1", "kinetic_energy_and_motion": "O 98%"}, {"frequency_cm-1": 378, "symmetry": "B1", "area_percent_of_strongest": 1, "kinetic_energy_and_motion": "Ti 62%, O 37%; stretches Ti–O"}, {"frequency_cm-1": 397, "symmetry": "A2", "area_percent_of_strongest": 1, "kinetic_energy_and_motion": "Ti 67%, O 33%; stretches Ti–O"}, {"frequency_cm-1": 431, "symmetry": "B2", "area_percent_of_strongest": "<1", "kinetic_energy_and_motion": "Ti 93%; stretches Ti–O"}, {"frequency_cm-1": 433, "symmetry": "A1", "area_percent_of_strongest": 1, "kinetic_energy_and_motion": "O 67%, Ti 28%; stretches Ti–O"}, {"frequency_cm-1": 438, "symmetry": "A2", "area_percent_of_strongest": "<1", "kinetic_energy_and_motion": "O 89%; stretches Ti–O"}, {"frequency_cm-1": 451, "symmetry": "B2", "area_percent_of_strongest": "<1", "kinetic_energy_and_motion": "O 91%"}, {"frequency_cm-1": 452, "symmetry": "A2", "area_percent_of_strongest": "<1", "kinetic_energy_and_motion": "O 98%"}, {"frequency_cm-1": 457, "symmetry": "A1", "area_percent_of_strongest": 3, "kinetic_energy_and_motion": "O 96%"}, {"frequency_cm-1": 478, "symmetry": "B2", "area_percent_of_strongest": "<1", "kinetic_energy_and_motion": "O 68%, Ti 29%"}, {"frequency_cm-1": 487, "symmetry": "B2", "area_percent_of_strongest": "<1", "kinetic_energy_and_motion": "O 63%, Ti 32%"}, {"frequency_cm-1": 505, "symmetry": "A2", "area_percent_of_strongest": "<1", "kinetic_energy_and_motion": "O 96%; stretches Ti–O"}, {"frequency_cm-1": 511, "symmetry": "B1", "area_percent_of_strongest": "<1", "kinetic_energy_and_motion": "O 99%; stretches Ti–O"}, {"frequency_cm-1": 523, "symmetry": "B1", "area_percent_of_strongest": 4, "kinetic_energy_and_motion": "O 99%; stretches Ti–O"}, {"frequency_cm-1": 530, "symmetry": "A2", "area_percent_of_strongest": 1, "kinetic_energy_and_motion": "O 86%; stretches Ti–O"}, {"frequency_cm-1": 540, "symmetry": "B2", "area_percent_of_strongest": 14, "kinetic_energy_and_motion": "O 99%; stretches Ti–O"}, {"frequency_cm-1": 543, "symmetry": "A1", "area_percent_of_strongest": 32, "kinetic_energy_and_motion": "O 99%; stretches Ti–O"}, {"frequency_cm-1": 550, "symmetry": "A1", "area_percent_of_strongest": "<1", "kinetic_energy_and_motion": "Ti 50%, O 48%"}, {"frequency_cm-1": 557, "symmetry": "B1", "area_percent_of_strongest": "<1", "kinetic_energy_and_motion": "O 71%, Ti 29%; stretches Ti–O"}, {"frequency_cm-1": 588, "symmetry": "A1", "area_percent_of_strongest": "<1", "kinetic_energy_and_motion": "O 65%, Ti 34%; stretches Ti–O"}, {"frequency_cm-1": 750, "symmetry": "B1", "area_percent_of_strongest": 1, "kinetic_energy_and_motion": "O 98%; stretches Ti–O"}, {"frequency_cm-1": 798, "symmetry": "B2", "area_percent_of_strongest": "<1", "kinetic_energy_and_motion": "O 98%; stretches Ti–O"}, {"frequency_cm-1": 828, "symmetry": "A2", "area_percent_of_strongest": "<1", "kinetic_energy_and_motion": "O 99%; stretches Ti–O"}], "optical_modes_by_where_symmetry_allows_them": {"Raman": "13A2", "Raman and infrared": "16A1 + 12B1 + 16B2"}, "mean_electronic_permittivity": 5.44}, "structure": {"cell": {"a": 7.712, "b": 5.474, "c": 5.499}, "sites": [["Sr", "2a", 0, 0.2512, 0], ["Ca", "2b", 0.5, 0.2449, 0.0496], ["Ti", "4c", 0.255, 0.2541, 0.5239], ["O", "2a", 0, 0.2049, 0.5101], ["O", "2b", 0.5, 0.3168, 0.4894], ["O", "4c", 0.2286, 0.4738, 0.2286], ["O", "4c", 0.287, 0.0289, 0.783]], "relaxed_in": "r²SCAN", "starting_structure": "a calculated one from the Alexandria database"}, "ground_state": {"method": "r²SCAN", "program": "dft", "energy_above_hull_meV_per_atom": 13, "magnetic_order": "none"}, "notes_on_the_results": {"notes": ["The line at 208 cm⁻¹ is 95% as strong as the strongest, so a small error could make them change places.", "In the vibration at 63 cm⁻¹, with the largest move of an atom taken as 0.1 Å, the first-order changes of length include −0.13 to +0.13 Å for Ti–O (1.88 to 2.05 Å long, and changing most at 1.99), −0.12 to +0.12 Å for Ca–O (2.42 to 2.63 Å long, and changing most at 2.63) and −0.11 to +0.11 Å for Sr–O (2.48 to 2.98 Å long, and changing most at 2.76).", "For the three strongest lines, the sites with at least 15% of the kinetic energy are: O3 (34%), O4 (22%) and Ti (19%) in the B1 line at 63 cm⁻¹; Ti (35%), Ca (25%) and O4 (17%) in the A1 line at 208 cm⁻¹; O4 (34%) and Ti (32%) in the A1 line at 233 cm⁻¹. An element's sites are numbered in the structure's order.", "With a least direct gap of only 2.79 eV in r²SCAN, the Raman strengths are rough, and in our test a gap of 1.2 eV gave ZnO the wrong strongest line. They grow fast as a gap narrows, so any error in the gap shows in them, and a laser of 2.33 eV that is near the real gap, or above it, gives other strengths, by resonance.", "The polar mode at 63 cm⁻¹ is so soft that a small error in the forces would move it far."]}, "run_times": {"this_property": ["r²SCAN DFPT Γ-point phonons, permittivity and Born charges with their ground state (20 atoms, 72 k-points, further k-points of its own for the field's response): 68 s on 16 vCPUs (AMD EPYC).", "r²SCAN DFPT Γ-point phonons with their ground state (20 atoms, 240 k-points): 2.2 min on 16 vCPUs (AMD EPYC).", "r²SCAN DFPT Raman tensors and χ⁽²⁾ with their ground state (20 atoms, 75 k-points, further k-points of its own for the field's response): 3.5 min on 16 vCPUs (Intel Xeon).", "Together these used 1.8 vCPU-hours."]}}